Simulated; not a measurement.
{"formula": "Ti5Ta2Nb2", "space_group": "P-1", "property": "orbital make-up of the electronic states", "method": {"name": "r²SCAN, with Löwdin's projections of the states", "program": "our DFT code", "known_error": "In our tests on 61 crystals, our DFT code and VASP agreed within 0.05 eV on a centre and 1 point on a share nine times in ten, but another choice of orbitals often changes a share by 10 to 60% of itself, and typically moves a centre by 0.1 eV, or by 0.3 for an early metal's d and 0.7 for a metal's p."}, "notes": ["Our DFT code projects the states on free atoms' orbitals, made orthogonal by Löwdin's method, and our own script averages over energy, so counts and shares are approximate.", "A shell's centre is the mean energy of the middle 80% of its filled states, over all its element's atoms, and its marks are the means around their 10% and 90% points. Its count includes its share of the bonds, so a formally empty shell has one too.", "Energies are from the Fermi level, and states are counted down to −17 eV. A shell may have gaps between its marks, so its centre is a mean and needn't be a level. Weight in a distant band can pull a mark far out, and the centre too.", "Densities of states are of both spins, and are converged to about 5%, except beside narrow peaks and in dips. Those at the Fermi level are averaged over about 0.1 eV, so beside a steep edge they take in its tail.", "The rest of the states lies in shells that aren't named, such as most elements' outer s, or in no orbital, as between the atoms. Most metals' empty p shells aren't projected on, so their neighbours' counts and shares take in part of that weight.", "These states are calculated without spin–orbit coupling, which would split Ta 5d."], "caution": "The crystal's structure or ground state is in some doubt; see the notes after the results.", "structure": {"cell": {"a": 2.827, "b": 7.18, "c": 8.069, "alpha": 100.52, "beta": 90.62, "gamma": 100.13}, "sites": [["Ti", "1a", 0, 0, 0], ["Ti", "2i", 0.1538, 0.3276, 0.5494], ["Ti", "2i", 0.5723, 0.3344, 0.2183], ["Ta", "2i", 0.2474, 0.6659, 0.1194], ["Nb", "2i", 0.3461, -0.0012, 0.6658]], "relaxed_in": "r²SCAN", "starting_structure": "a calculated one from the Alexandria database"}, "values": {"filled_shells": {"Ti 3d": {"electrons_per_atom": 2.9, "centre_eV": -1.23, "lower_mark_eV": -2.8, "upper_mark_eV": -0.2}, "Ta 5d": {"electrons_per_atom": 4.1, "centre_eV": -1.74, "lower_mark_eV": -3.3, "upper_mark_eV": -0.4}, "Nb 4d": {"electrons_per_atom": 4.5, "centre_eV": -1.61, "lower_mark_eV": -3.1, "upper_mark_eV": -0.4}}, "states_at_the_fermi_level_per_eV_per_atom": 1.27, "mean_states_per_eV_per_atom_in_ranges_from_the_fermi_level": {"−1.5 to 0 eV": 1.47, "−0.3 to 0 eV": 1.31, "0 to 0.3 eV": 1.34, "0 to 1.5 eV": 1.01}, "shares_at_the_fermi_level_percent": {"Ti 3d": 55, "Nb 4d": 16, "Ta 5d": 15, "the rest": 14}, "states_at_the_fermi_level_per_eV_per_atom_of_its_element": {"Ti 3d": 1.26, "Ta 5d": 0.84, "Nb 4d": 0.89}}, "ground_state": {"method": "r²SCAN", "program": "our DFT code", "energy_above_hull_meV_per_atom": 61, "magnetic_order": "antiferromagnetic"}, "notes_on_the_results": {"notes": ["Within 1.5 eV of the Fermi level the density of states, per eV and atom and averaged over about 0.1 eV, is highest (1.65) at −1.20 eV. It stays above half of that from −1.53 to +1.03 eV, which reaches beyond those 1.5 eV. Within 1.5 eV of the Fermi level it is lowest (0.52) at +1.30 eV.", "The remaining notes are on the crystal's structure and ground state.", "DFT often gives a metal weak moments that the real one lacks, so this one's may not be real."]}, "run_times": {"this_property": ["Our DFT code, r²SCAN single point with density of states (18 atoms, 195 k-points, 1,035-point k-mesh for the density of states, spin-polarised): 3.9 min on 16 vCPUs (AMD EPYC)."]}}